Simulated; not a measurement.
{"formula": "CeIrGaH", "space_group": "P4/nmm", "property": "magnetic ground state among collinear orders", "method": {"name": "r²SCAN", "program": "dft", "known_error": "On compounds of Ce, Yb and the actinides in our tests, it told rightly whether a magnet has a net moment or is an antiferromagnet in 29 of 41, and gave moments to 30 of 43 that have no magnetic order. Its competing phases and elements may have used any of our builds. Put on one zero, their energies agreed within 0.13 meV per atom in nine of ten, but about one magnetic run in fifty ended in another state."}, "notes": ["The moments are spins alone, and a site's is that within a sphere whose radius is about 0.4 of its atom's shortest bond.", "The values with spin–orbit coupling rest on a further run, with no atom moved and the spins started along c. All the others leave it out. A small change in Ce's spin doesn't show that the coupling matters little.", "The polarisation is averaged over about 0.1 eV.", "r²SCAN leaves the 4f electron of trivalent Ce at the Fermi level, which can make an insulator a metal. A partly filled 4f shell has several states in r²SCAN, and a calculation can end in one that is up to 0.1 eV per atom above the lowest.", "r²SCAN can give a metal moments that are too large, or that the real one lacks, and can choose the wrong order.", "The moment on Ce is the spin alone, without the orbital moment, which opposes the spin and is usually larger."], "caution": "Some of these results are doubtful; see the notes after them.", "structure": {"origin_choice": 2, "cell": {"a": 4.22, "c": 7.313}, "sites": [["Ce", "2c", 0.25, 0.25, 0.3289], ["Ir", "2a", 0.75, 0.25, 0], ["Ga", "2c", 0.25, 0.25, 0.8182], ["H", "2b", 0.75, 0.25, 0.5]], "relaxed_in": "r²SCAN", "starting_structure": "a calculated one, made by putting other elements into a structure from the Materials Project or the Crystallography Open Database and relaxing it with the learned potential PET-OMat"}, "values": {"magnetic_order": "ferromagnetic", "kind_of_order_is_decided_in_this_method": false, "net_moment_μB_per_formula_unit": 0.89, "magnetisation_T": 0.16, "site_moments_μB": {"Ce": 0.76, "Ir": -0.05}, "spin_polarisation_at_fermi_level_percent": 60, "with_spin_orbit": {"sizes_of_spin_moments_μB": {"Ce": 0.73}, "net_spin_moment_μB_per_formula_unit": 0.85}, "without_it_on_the_same_k_points": {"sizes_of_spin_moments_μB": {"Ce": 0.77}, "net_spin_moment_μB_per_formula_unit": 0.91}, "list_of_orders": [{"order": "parallel spins", "energy_meV_per_magnetic_atom": 0}, {"order": "spins opposed in all of the Ce–Ce pairs at 3.89 Å, none at 4.22 Å and all at 7.31 Å", "energy_meV_per_magnetic_atom": 2.8}, {"order": "spins opposed in half of the Ce–Ce pairs at 3.89 Å, all at 4.22 Å and none at 7.31 Å", "energy_meV_per_magnetic_atom": 12.0}, {"order": "spins opposed in half of the Ce–Ce pairs at 3.89 Å, half at 4.22 Å and all at 7.31 Å", "energy_meV_per_magnetic_atom": 12.2}]}, "ground_state": {"method": "r²SCAN", "program": "dft", "energy_above_hull_meV_per_atom": 33}, "notes_on_the_results": {"notes": ["By their coarse meshes of k-points, the list's energies can be several meV off.", "The magnetic order is undecided, since the lowest states are too close to rank with confidence. One of them has opposed spins and no net moment, and the values are for another.", "This is the lowest state found from nine collinear starts. The list's distances and energies, per Ce, are from rougher runs with fewer k-points, on the structure relaxed from parallel spins. With the full k-points, and relaxed only where that promised a gain, the best other state lies 2.7 meV per Ce higher. The list leaves out further states, from +13.7 up."]}}